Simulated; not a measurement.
{"formula": "SrMgGe2", "space_group": "Pnma", "property": "relaxed structure and formation energy", "method": {"name": "r²SCAN", "program": "dft", "known_error": "On alloys and other crystals with few anions or none in our tests, it missed measured formation enthalpies by 0.05 eV per atom and volumes by 1.5% on average. Its competing phases and elements may have used any of our builds. Put on one zero, their energies agreed within 0.13 meV per atom in nine of ten, but about one magnetic run in fifty ended in another state."}, "notes": ["The hull is built from a list of measured and predicted phases of these elements, in the same method. Most of those were relaxed by a learned potential and then loosely by DFT, which in a few left the potential's cell as it was.", "The states at the Fermi level are averaged over about 0.1 eV.", "A label such as Ge1 counts that element's sites, in the structure's order.", "The formation energy is relative to fcc Sr (ferromagnetic in r²SCAN, unlike the real metal; the moments lower that metal by about 8 meV per Sr atom), hcp Mg and diamond Ge.", "Our list of phases has no other structure of this formula, so none was compared."], "structure": {"cell": {"a": 8.241, "b": 4.109, "c": 11.334}, "sites": [["Sr", "4c", 0.1254, 0.25, 0.1306], ["Mg", "4c", 0.0078, 0.25, 0.6198], ["Ge", "4c", 0.1745, 0.25, 0.8252], ["Ge", "4c", 0.2126, 0.25, 0.432]], "relaxed_in": "r²SCAN", "before_relaxation": {"source": "a calculated one from the Alexandria database", "space_group": "Pnma", "cell": {"a": 8.213, "b": 4.22, "c": 11.344}, "sites": [["Sr", "4c", 0.1281, 0.25, 0.1318], ["Mg", "4c", 0.006, 0.25, 0.619], ["Ge", "4c", 0.1711, 0.25, 0.8269], ["Ge", "4c", 0.2155, 0.25, 0.4312]]}}, "values": {"formation_energy_eV_per_atom": -0.5, "energy_above_hull_meV_per_atom": 43, "cohesive_energy_eV_per_atom": 3.32, "band_gap_eV": 0.0, "states_at_fermi_level_per_eV_per_atom": 0.26, "unenhanced_sommerfeld_coefficient_mJ_per_K2_per_mol_of_atoms": 0.6, "density_g_per_cm3": 4.45, "volume_Å3_per_atom": 23.98, "magnetic_order": "none", "dimensions_of_bonding": 3, "is_polar": false, "nearest_neighbours_Å": {"Ge–Ge": 2.56, "Mg–Ge": 2.7, "Sr–Ge": 3.25}, "neighbours": {"Sr": "9 Ge at 3.25 to 3.49 Å and 4 Mg at 3.66 Å", "Mg": "5 Ge at 2.70 to 2.82 Å, 2 Mg at 3.41 Å and 4 Sr at 3.66 Å", "Ge1": "2 Ge at 2.56 Å, 2 Mg at 2.70 and 2.82 Å and 5 Sr (2 at 3.25, 2 at 3.44 and 1 at 3.48 Å)", "Ge2": "2 Ge at 2.56 Å, 3 Mg (1 at 2.72 and 2 at 2.80 Å) and 4 Sr (2 at 3.33, 1 at 3.47 and 1 at 3.49 Å)"}, "lowest_mixture_of_other_formulas": [{"formula": "SrMg2Ge2", "space_group": "I4/mmm", "share_of_atoms": 0.625, "formation_energy_eV_per_atom": -0.526, "structure_is_by_analogy": true}, {"formula": "SrGe2", "space_group": "P-3m1", "share_of_atoms": 0.375, "formation_energy_eV_per_atom": -0.572, "structure_is_from": "the Materials Project"}], "energy_above_that_mixture_meV_per_atom": 43}, "notes_on_the_results": {"notes": ["DFT reaches this structure both by itself and after a learned potential has taken the relaxation's first steps. No distortion of lower symmetry was looked for, except any that an order of spins or orbitals brings, so the crystal may be unstable against one.", "No moments survive from a start with parallel spins.", "It has no gap, as the valence and conduction bands overlap, by at least 0.64 eV."]}, "run_times": {"relaxation_and_ground_state": ["The learned potential PET-MAD, first guess at the structure, which DFT may not use (16 atoms): 11 s on 4 vCPUs (Intel Xeon).", "r²SCAN single point, 3 runs (16 atoms): from 19 s (108 k-points, light settings) to 30 s (24 k-points, spin-polarised) on 4 vCPUs (AMD EPYC), summing to 75 s.", "r²SCAN single point, 2 runs (16 atoms): 13 s (240 k-points) and 14 s (108 k-points, spin-polarised, light settings) on 16 vCPUs (AMD EPYC).", "r²SCAN relaxation, 2 runs (16 atoms): 10 s (40 k-points, 4 steps) and 20 s (120 k-points, 7 steps) on 16 vCPUs (AMD EPYC).", "r²SCAN single point with band energies, 4 runs (16 atoms, 120 k-points): from 10 s (bands at 15 k-points) to 31 s (bands at 357 k-points) on 16 vCPUs (AMD EPYC), summing to 73 s.", "Together these used 40 vCPU-minutes."]}}